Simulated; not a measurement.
{"formula": "Mg3Cd", "space_group": "P6_3/mmc", "property": "sound speeds, the Debye temperature, and rough estimates of the thermal conductivity", "method": {"name": "Christoffel's equation for sound, starting from the crystal as relaxed in r²SCAN", "program": "dft", "run_in": "r²SCAN", "by_quantity": ["Debye temperature, longitudinal speed of sound, transverse speed of sound: r²SCAN, from the elastic constants"], "in_general": "The elastic constants, from strained cells in the ground state's own method, give the speeds and the Debye temperature. Cahill's model gives the conductivity of a glass, and Slack's formula a rough one for the crystal, with no scattering calculated and the anharmonicity guessed from Poisson's ratio. In our test on 51 measured crystals, with r²SCAN's elastic constants, Slack's was typically off by a factor of 2.6, either way. The ground state's own program gives the stresses. Our own scripts fit the elastic constants to them, and apply the published formulas."}, "values": {"longitudinal_sound_speed_of_a_polycrystal_in_km/s": 4.71, "shear_sound_speed_of_a_polycrystal_in_km/s": 2.67, "Debye_mean_of_the_sound_speeds_in_km/s": 2.96, "highest_sound_speed_in_any_direction_in_km/s": 4.91, "lowest_sound_speed_in_any_direction_in_km/s": 2.39, "acoustic_impedance_of_a_polycrystal_in_MRayl": 17.0, "Debye_temperature_from_the_elastic_constants_in_K": 318, "least_lattice_thermal_conductivity_at_300_K_by_Cahill's_model_in_W/(m_K)": 0.68, "lattice_thermal_conductivity_at_300_K_by_Slack's_formula_in_W/(m_K)": null}, "structure": {"cell": {"a": 6.295, "c": 4.978}, "sites": [["Mg", "6h", 0.8314, 0.6628, 0.25], ["Cd", "2c", "1/3", "2/3", 0.25]], "relaxed_in": "r²SCAN", "starting_structure": "a calculated one from the Materials Project"}, "notes_on_the_results": {"notes": ["Sound, from the elastic constants by the DFT code's r²SCAN: in a polycrystal 4.71 km/s lengthwise and 2.67 in shear, from a bulk modulus of 45.7 GPa, a shear modulus of 25.7 GPa and a density of 3.60 g/cm³. Its acoustic impedance is 17.0 MRayl.", "The three waves' speeds in km/s are 4.54, 2.90 and 2.39 along a; 4.91, 2.90 and 2.90 along c. Over all directions they range from 2.39 to 4.91.", "Debye temperature: 318 K, from a mean speed of 2.96 km/s, which is over the single crystal's directions and weights the slowest waves most.", "Cahill's model gives 0.68 W/(m K) at 300 K for the conductivity that its lattice would have as a glass, which is roughly the least that it could have.", "In r²SCAN it is a metal, whose electrons carry and scatter heat, so Slack's estimate is left out."]}, "run_times": {"this_calculation": ["r²SCAN relaxation in a fixed cell for the elastic constants, 4 runs (8 atoms, 1,694 k-points): from 11 s (3 steps) to 3.3 min (4 steps) on 16 vCPUs, summing to 4.6 min."]}}